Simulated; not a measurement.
{"formula": "Ni3Cu", "space_group": "Pmmn", "property": "magnetic moments under pressure", "method": {"name": "r²SCAN, from cells of slightly less and more volume with the shape and atoms relaxed, at 0 K", "program": "dft", "known_error": "In our tests of r²SCAN on three strongly magnetic metals, the net moment's fall with pressure was within 12% of the measured one in two of them, but three times too small in YFe₂, and in 29 crystals whose d ln m/d ln V was 1 or more, another meta-GGA found no magnetic order in half, and typically differed by a factor of two in the rest."}, "notes": ["The remaining notes are on the crystal's structure and ground state.", "r²SCAN can give a metal moments that are too large, or that the real one lacks, and can choose the wrong order."], "caution": "The crystal's structure or ground state is in some doubt; see the notes after the results.", "structure": {"origin_choice": 2, "cell": {"a": 4.079, "b": 4.94, "c": 4.262}, "sites": [["Ni", "2a", 0.25, 0.25, 0.1682], ["Ni", "4e", 0.25, 0.0006, 0.6669], ["Cu", "2b", 0.25, 0.75, 0.1679]], "relaxed_in": "r²SCAN", "starting_structure": "a calculated one from the Alexandria database"}, "values": {"log_moment_slope_with_log_volume": 0.85, "hydrostatic_bulk_modulus_GPa": 204}, "ground_state": {"method": "r²SCAN", "program": "dft", "energy_above_hull_meV_per_atom": 67, "magnetic_order": "ferromagnetic"}, "notes_on_the_results": {"notes": ["With 2% less and more volume (steps of 0.02 in ln V), and the shape and atoms relaxed, in the same magnetic order, the pressure changes by +4.28 and −3.88 GPa, which is a bulk modulus of 204 GPa. Each 1% of volume changes a by 0.34%, b by 0.32% and c by 0.33%.", "The integral of the spin density's size, which is 0.58 μB per atom, changes by −1.70% when squeezed and by +1.70% when stretched, so d ln m/d ln V is 0.85. The net moment changes by −0.024 and +0.024 μB per formula unit.", "The remaining notes are on the crystal's structure and ground state.", "Another structure of this formula, one from Alexandria in space group R-3m, lies 41 meV per atom below the crystal."]}, "run_times": {"this_property": ["r²SCAN relaxation in a fixed cell, 8 runs (8 atoms, 1,008 k-points, spin-polarised): from 18 s (3 steps) to 42 s (4 steps) on 16 vCPUs, summing to 3.8 min."]}}